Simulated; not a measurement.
{"formula": "TaCoPd", "space_group": "Cmcm", "property": "Bader charges", "method": {"name": "r²SCAN, with Bader's analysis of the density", "program": "our DFT code", "known_error": "In our tests on over 100 crystals, our DFT code's and VASP's mean charges of an element differed by 0.01 e in the median, and by about 0.3 e at most, in perchlorates, where our DFT code's match a calculation with all the electrons."}, "notes": ["A Bader charge is not an oxidation state: in a salt it's usually smaller, and in an alloy it also counts how the atoms share the space.", "Our own script averages the atoms' charges, and gives any maximum of the density on a bond between two like atoms of a non-metal or metalloid to those atoms.", "Electrons between the atoms, as in an electride, count as an atom's unless the density has a maximum there.", "The values leave out spin–orbit coupling.", "The remaining notes are on the crystal's structure and ground state.", "r²SCAN puts the magnetic metals Cr, Fe and Co too low in energy beside many of their compounds, so one that has been made can seem unstable, most of all where that element is among its competing phases.", "r²SCAN can give a metal moments that are too large, or that the real one lacks, and can choose the wrong order."], "values": {"mean_charges_e": {"Ta": 1.23, "Co": -0.64, "Pd": -0.59}, "mean_basin_volumes_Å3": {"Ta": 13.6, "Co": 13.2, "Pd": 16.1}}, "structure": {"cell": {"a": 3.082, "b": 13.057, "c": 4.269}, "sites": [["Ta", "4c", 0, 0.0939, 0.25], ["Co", "4c", 0, 0.4393, 0.25], ["Pd", "4c", 0, 0.7707, 0.25]], "relaxed_in": "r²SCAN", "starting_structure": "a calculated one from the Alexandria database"}, "ground_state": {"method": "r²SCAN", "program": "our DFT code", "energy_above_hull_meV_per_atom": 14, "magnetic_order": "antiferromagnetic"}, "run_times": {"this_property": ["Our DFT code, r²SCAN single point with Bader charges (6 atoms, 1,120 k-points, spin-polarised): 63 s on 16 vCPUs (AMD EPYC)."]}}